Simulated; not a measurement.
{"formula": "LaYPdSe3", "space_group": "P2_1/m", "property": "spin–orbit splittings at the band edges", "method": {"name": "r²SCAN with spin–orbit coupling", "program": "dft", "known_error": "In our tests on 11 semiconductors with no atom heavier than tellurium, r²SCAN's split-off energies were typically 5% under the measured ones (in Carrier and Wei, arXiv:cond-mat/0403409), while its gaps are usually too narrow, and its spin splittings have had only one test against measurement (Sakano et al., arXiv:1205.3005)."}, "notes": ["The bands, and so the gap, were made self-consistent with spin–orbit coupling, with no atom moved.", "The crystal has an inversion, which with time reversal keeps every level twofold, so no band's spins are split.", "Coordinates of k are in the reciprocal axes of the conventional cell."], "caution": "The crystal's structure or ground state is in some doubt; see the notes after the results.", "values": {"r²SCAN_gap_without_the_coupling_eV": 0.17, "r²SCAN_gap_with_the_coupling_eV": 0.17, "valence_top_at": "Γ", "conduction_bottom_at": "zone-boundary point k = (0, 0, 0.5)", "valence_spin_splitting_meV": 0, "valence_spin_splitting_coefficient_α_eV_Å": 0, "conduction_spin_splitting_meV": 0, "conduction_spin_splitting_coefficient_α_eV_Å": 0}, "structure": {"cell": {"a": 8.107, "b": 4.063, "c": 9.229, "beta": 103.53}, "sites": [["La", "2e", 0.1932, 0.25, 0.2681], ["Y", "2e", 0.6827, 0.25, 0.1774], ["Pd", "2e", 0.0927, 0.25, 0.5966], ["Se", "2e", 0.0848, 0.25, 0.8708], ["Se", "2e", 0.5783, 0.25, 0.8491], ["Se", "2e", 0.7339, 0.25, 0.4862]], "relaxed_in": "r²SCAN", "starting_structure": "a calculated one from the Alexandria database"}, "ground_state": {"method": "r²SCAN", "program": "dft", "energy_above_hull_meV_per_atom": 29, "magnetic_order": "none"}, "notes_on_the_results": {"notes": ["Without the coupling, neither edge is a threefold level that lies clear of the other bands, so no split-off energy is given.", "The remaining notes are on the crystal's structure and ground state.", "In r²SCAN, a gap as narrow as this crystal's is often half the real one, or less."]}, "run_times": {"this_property": ["r²SCAN+SOC single point with band energies (12 atoms, 48 k-points, with a search for the band edges over many further k-points): 20 s on 16 vCPUs (AMD EPYC)."]}}